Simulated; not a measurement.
{"formula": "La2B4O9", "space_group": "P-1", "property": "electric field gradients and quadrupole couplings", "method": {"name": "r²SCAN", "program": "dft", "known_error": "In our tests on 74 crystals, 83 quadrupole couplings of various elements lay typically 10% from the measured ones, and within 25% four times in five, though small ones can be far off."}, "notes": ["The gradients are for atoms at rest. Vzz is the tensor's principal value of largest size. A coupling is the size of eQVzz/h, for the isotope's tabulated quadrupole moment Q (Stone, IAEA, INDC(NDS)-0833, 2021). A site's number counts its element's sites in the structure's order.", "The remaining notes are on the crystal's structure and ground state.", "The gap in r²SCAN is typically 20 to 30% too narrow, by our tests."], "caution": "Some of these results are doubtful; see the notes after them.", "structure": {"cell": {"a": 6.348, "b": 6.722, "c": 7.707, "alpha": 101.7, "beta": 96.57, "gamma": 102.61}, "sites": [["La", "2i", 0.0414, 0.0936, 0.2811], ["La", "2i", 0.3853, 0.679, 0.3565], ["B", "2i", 0.1291, 0.3574, 0.6579], ["B", "2i", 0.1632, 0.6689, 0.9239], ["B", "2i", 0.2233, 0.3352, 0.9804], ["B", "2i", 0.4928, 0.1568, 0.1824], ["O", "2i", 0.008, 0.7734, 0.0132], ["O", "2i", 0.0485, 0.5327, 0.7508], ["O", "2i", 0.0676, 0.8102, 0.4337], ["O", "2i", 0.257, 0.2675, 0.7957], ["O", "2i", 0.2688, 0.5605, 0.0341], ["O", "2i", 0.2764, 0.4061, 0.5319], ["O", "2i", 0.3181, 0.8494, 0.8849], ["O", "2i", 0.353, 0.2763, 0.1308], ["O", "2i", 0.4389, 0.0586, 0.3161]], "relaxed_in": "r²SCAN", "starting_structure": "a calculated one from the Materials Project"}, "values": {"sites": {"La1": {"Vzz_1e21_V_per_m2": -7.48, "asymmetry": 0.7, "isotope": "139La", "quadrupole_coupling_size_MHz": 37.2, "highest_NQR_line_MHz": 7.57}, "La2": {"Vzz_1e21_V_per_m2": 11.8, "asymmetry": 0.76, "isotope": "139La", "quadrupole_coupling_size_MHz": 58.8, "highest_NQR_line_MHz": 11.8}, "B1": {"Vzz_1e21_V_per_m2": 0.64, "asymmetry": 0.59, "Vzz_axis": "towards a neighbouring O", "isotope": "11B", "quadrupole_coupling_size_MHz": 0.626, "highest_NQR_line_MHz": 0.331}, "B2": {"Vzz_1e21_V_per_m2": -0.32, "asymmetry": 1.0, "isotope": "11B", "quadrupole_coupling_size_MHz": 0.318, "highest_NQR_line_MHz": 0.183}, "B3": {"Vzz_1e21_V_per_m2": 0.63, "asymmetry": 0.47, "Vzz_axis": "at 78° to its shortest bond (to O)", "isotope": "11B", "quadrupole_coupling_size_MHz": 0.617, "highest_NQR_line_MHz": 0.319}, "B4": {"Vzz_1e21_V_per_m2": 2.66, "asymmetry": 0.33, "Vzz_axis": "at 87° to its shortest bond (to O)", "isotope": "11B", "quadrupole_coupling_size_MHz": 2.61, "highest_NQR_line_MHz": 1.33}, "O1": {"Vzz_1e21_V_per_m2": 8.18, "asymmetry": 0.62, "isotope": "17O", "quadrupole_coupling_size_MHz": 5.07, "highest_NQR_line_MHz": 1.43}, "O2": {"Vzz_1e21_V_per_m2": 8.62, "asymmetry": 0.96, "isotope": "17O", "quadrupole_coupling_size_MHz": 5.33, "highest_NQR_line_MHz": 1.42}, "O3": {"Vzz_1e21_V_per_m2": 5.2, "asymmetry": 0.13, "isotope": "17O", "quadrupole_coupling_size_MHz": 3.22, "highest_NQR_line_MHz": 0.962}, "O4": {"Vzz_1e21_V_per_m2": 8.07, "asymmetry": 0.74, "isotope": "17O", "quadrupole_coupling_size_MHz": 4.99, "highest_NQR_line_MHz": 1.38}, "O5": {"Vzz_1e21_V_per_m2": 8.79, "asymmetry": 0.95, "isotope": "17O", "quadrupole_coupling_size_MHz": 5.44, "highest_NQR_line_MHz": 1.45}, "O6": {"Vzz_1e21_V_per_m2": 5.56, "asymmetry": 0.34, "isotope": "17O", "quadrupole_coupling_size_MHz": 3.44, "highest_NQR_line_MHz": 1.01}, "O7": {"Vzz_1e21_V_per_m2": 8.47, "asymmetry": 0.46, "isotope": "17O", "quadrupole_coupling_size_MHz": 5.24, "highest_NQR_line_MHz": 1.51}, "O8": {"Vzz_1e21_V_per_m2": 9.75, "asymmetry": 0.6, "isotope": "17O", "quadrupole_coupling_size_MHz": 6.03, "highest_NQR_line_MHz": 1.71}, "O9": {"Vzz_1e21_V_per_m2": -5.97, "asymmetry": 0.62, "isotope": "17O", "quadrupole_coupling_size_MHz": 3.69, "highest_NQR_line_MHz": 1.04}}}, "ground_state": {"method": "r²SCAN", "program": "dft", "energy_above_hull_meV_per_atom": 5, "magnetic_order": "none"}, "notes_on_the_results": {"notes": ["By Löwdin's projections, B1's p orbital along the axis of Vzz holds 0.57 electrons, and the two across it 0.61 each on average; B3's p orbital along the axis of Vzz holds 0.56 electrons, and the two across it 0.60 each on average; B4's p orbital along the axis of Vzz holds 0.51 electrons, and the two across it 0.63 each on average. These counts move charge from anions to cations, so they compare only between sites with like neighbours, and to about 0.03 electron. In our tests an imbalance of under 0.2 electron followed the gradient poorly.", "Where the asymmetry is near 1, Vzz's sign and axis say little."]}, "run_times": {"this_property": ["r²SCAN single point with electric field gradients (30 atoms, 120 k-points): 15 s on 16 vCPUs (AMD EPYC).", "r²SCAN single point (30 atoms, 120 k-points): 20 s on 16 vCPUs (AMD EPYC).", "Together these used 9.3 vCPU-minutes."]}}